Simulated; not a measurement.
{"formula": "NbVP", "space_group": "Pnma", "property": "surface energy and work function", "of": {"face": "(2 1 0)", "termination": "P, with Nb at 0.23 Å beneath it as cut"}, "method": {"name": "r²SCAN on a slab", "program": "dft", "known_error": "In our r²SCAN tests, work functions were 0.2 eV too low on average and up to 0.7 (37 faces of 16 crystals), and five elements' mean surface energies within 21% of measurement; compounds' are untested."}, "notes": ["The surface stress is rough: in our test on one face of a metal, it went from 0.8 to 1.9 N/m with the mesh and the thickness.", "The slab is bare and stoichiometric. A learned potential (PET-OMat) chose its cut and starting positions, from which r²SCAN relaxed it. A reconstruction may have been missed, and no other thickness was tried."], "values": {"surface_energy_J_per_m2": 1.95, "work_function_eV": 4.31, "tensile_surface_stress_averaged_over_directions_N_per_m": 2.2, "outer_atoms_move_out_from_slab_middle_A": {"P": 0.02}}, "structure": {"cell": {"a": 6.39, "b": 3.403, "c": 7.693}, "sites": [["Nb", "4c", 0.039, 0.25, 0.1679], ["V", "4c", 0.1361, 0.25, 0.5573], ["P", "4c", 0.2604, 0.25, 0.8605]], "relaxed_in": "r²SCAN", "starting_structure": "a calculated one from the Materials Project", "slab": {"atoms": 60, "thickness_A": 11.6, "surface_cell": {"a": 7.69, "b": 9.34, "gamma": 90.0}}}, "ground_state": {"method": "r²SCAN", "program": "dft", "energy_above_hull_meV_per_atom": 0, "magnetic_order": "none"}, "notes_on_the_results": {"notes": ["The cut breaks 16.7 Nb–V (2.82 to 3.10 Å), 13.9 Nb–Nb (3.13 to 3.44 Å), 11.1 Nb–P (2.57 to 2.59 Å), 11.1 V–P (2.37 to 2.48 Å) and 2.8 V–V (2.59 Å) bonds per nm², for the two new faces together."]}, "run_times": {"this_property": ["The learned potential PET-OMat, first guess at the structure, which DFT may not use (12 atoms): 8 s on 4 vCPUs (Intel Xeon).", "The learned potential PET-OMat, screening and relaxations of candidate slabs, 3 runs (at most 112 atoms): from 48 s (1 face) to 2.4 min (14 faces) on 16 vCPUs, summing to 4.1 min.", "r²SCAN relaxation in a fixed cell, 3 runs (cell with vacuum, 5 steps): from 28 s (24 atoms, 55 k-points) to 67 s (60 atoms, 20 k-points) on 16 vCPUs (AMD EPYC), summing to 2.1 min.", "r²SCAN single point, 6 runs: from 16 s (12 atoms, 1,408 k-points) to 67 s (60 atoms, 48 k-points, cell with vacuum) on 16 vCPUs (AMD EPYC), summing to 3.1 min.", "Together these used 2.5 vCPU-hours.", "These runs were for 3 cuts of its faces together."]}}